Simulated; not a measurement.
{"formula": "CeRh3", "space_group": "Pm-3m", "property": "Bader charges", "method": {"name": "r²SCAN, with Bader's analysis of the density", "program": "our DFT code", "known_error": "In our tests on over 100 crystals, our DFT code's and VASP's mean charges of an element differed by 0.01 e in the median, and by about 0.3 e at most, in perchlorates, where our DFT code's match a calculation with all the electrons."}, "notes": ["A Bader charge is not an oxidation state: in a salt it's usually smaller, and in an alloy it also counts how the atoms share the space.", "Our own script averages the atoms' charges, and gives any maximum of the density on a bond between two like atoms of a non-metal or metalloid to those atoms.", "Electrons between the atoms, as in an electride, count as an atom's unless the density has a maximum there.", "The remaining notes are on the crystal's structure and ground state.", "r²SCAN leaves the 4f electron of trivalent Ce at the Fermi level, which can make an insulator a metal. A partly filled 4f shell has several states in r²SCAN, and a calculation can end in one that is up to 0.1 eV per atom above the lowest."], "caution": "The crystal's structure or ground state is in some doubt; see the notes after the results.", "structure": {"cell": {"a": 4.032}, "sites": [["Ce", "1a", 0, 0, 0], ["Rh", "3c", 0, 0.5, 0.5]], "relaxed_in": "r²SCAN", "starting_structure": "a measured one from the Crystallography Open Database"}, "values": {"mean_charges_e": {"Ce": 1.37, "Rh": -0.46}, "mean_basin_volumes_Å3": {"Ce": 15.9, "Rh": 16.6}}, "ground_state": {"method": "r²SCAN", "program": "our DFT code", "energy_above_hull_meV_per_atom": 0, "magnetic_order": "none"}, "notes_on_the_results": {"notes": ["The remaining notes are on the crystal's structure and ground state.", "Learned potentials relaxed some other structures of this formula and put them higher, and DFT didn't calculate them, so one may still be lower."]}, "run_times": {"this_property": ["Our DFT code, r²SCAN single point with Bader charges (4 atoms, 3,456 k-points): 18 s on 4 vCPUs (AMD EPYC)."]}}